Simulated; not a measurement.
{"formula": "RuIn3", "space_group": "P4_2/mnm", "property": "the band gap in LAK, TASK, mTASK or HLE17, semilocal stand-ins for a hybrid", "method": {"name": "a meta-GGA made for gaps, starting from the crystal as relaxed in r²SCAN", "program": "VASP 6.6.1", "settings": {"functional": "LAK"}, "run_in": "LAK", "in_general": "Each meta-GGA is self-consistent on the ground state's structure and magnetic order, without spin–orbit coupling. Against measured gaps, our mean signed errors for s–p semiconductors and for insulators over 4.5 eV were: TASK +0.1 and −0.5 eV, mTASK +0.4 and +0.5, LAK −0.2 and −2.4, HLE17 −0.3 and −1.7, and r²SCAN −0.6 and −2.5. All were low for oxides with empty d shells, and TASK averaged −0.7 in oxides and fluorides. VASP gives the levels, and our own scripts find the band edges. Any check in GPAW calls Libxc through a wrapper of our own for LAK and HLE17, and makes some of its PAW files afresh."}, "structure": {"cell": {"a": 7.023, "c": 7.298}, "sites": [["Ru", "4f", 0.1561, 0.1561, 0], ["In", "4c", 0, 0.5, 0], ["In", "8j", 0.3449, 0.3449, 0.2636]], "relaxed_in": "r²SCAN", "starting_structure": "a calculated one from the Materials Project"}, "values": {"band_gap_in_LAK_in_eV": 0.56, "excess_of_the_least_direct_gap_over_the_band_gap_in_LAK_in_eV": 0.39}, "notes_on_the_results": {"notes": ["Band gap in LAK, by VASP, on the structure that r²SCAN gave: 0.56 eV, indirect, from a point near k = (0.46, 0.42, 0.5) to a point near k = (0, 0, 0.4). The least direct gap is 0.95 eV, at a point near k = (0.37, 0.37, 0). Here k is in the reciprocal axes of the conventional cell.", "Band gap in r²SCAN itself, by our DFT code in the ground state: 0.39 eV, indirect, from a point near k = (0.46, 0.42, 0.5) to a point near k = (0, 0, 0.4)."]}, "run_times": {"this_calculation": ["VASP, LAK ground state and band-edge search (16 atoms, 48 k-points): 63 min on 16 vCPUs (AMD EPYC)."]}}